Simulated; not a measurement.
{"formula": "C14H4N4O2S2", "space_group": "P2_1/c", "property": "orbital make-up of the electronic states", "method": {"name": "r²SCAN+rVV10, with Löwdin's projections of the states", "program": "our DFT code", "known_error": "In our tests on 61 crystals, our DFT code and VASP agreed within 0.05 eV on a centre and 1 point on a share nine times in ten, but another choice of orbitals often changes a share by 10 to 60% of itself, and typically moves a centre by 0.1 eV, or by 0.3 for an early metal's d and 0.7 for a metal's p."}, "notes": ["Our DFT code projects the states on free atoms' orbitals, made orthogonal by Löwdin's method, and our own script averages over energy, so counts and shares are approximate.", "A shell's centre is the mean energy of the middle 80% of its filled states, over all its element's atoms, and its marks are the means around their 10% and 90% points. Its count includes its share of the bonds, so a formally empty shell has one too.", "What a shell has below the lowest energy that is counted, as in the 2s bands of N, O and F, is left out, so its count can be short.", "Energies are from the valence-band top, and states are counted down to −12 eV. A shell may have gaps between its marks, so its centre is a mean and needn't be a level. Weight in a distant band can pull a mark far out, and the centre too.", "The shares of the highest filled and the lowest empty state are means over any states that are degenerate with them. Those within 0.3 eV can differ, since a flatter band nearby can outweigh that state.", "The rest of the states lies in shells that aren't named, such as most elements' outer s, or in no orbital, as between the atoms."], "caution": "The crystal's structure or ground state is in some doubt; see the notes after the results.", "values": {"filled_shells": {"C 2p": {"electrons_per_atom": 2.6, "centre_eV": -5.0, "lower_mark_eV": -9.8, "upper_mark_eV": -0.8}, "H 1s": {"electrons_per_atom": 0.7, "centre_eV": -5.51, "lower_mark_eV": -9.7, "upper_mark_eV": -3.1}, "O 2p": {"electrons_per_atom": 4.5, "centre_eV": -3.08, "lower_mark_eV": -6.3, "upper_mark_eV": -0.2}, "N 2p": {"electrons_per_atom": 3.6, "centre_eV": -3.51, "lower_mark_eV": -8.6, "upper_mark_eV": -1.0}, "S 3p": {"electrons_per_atom": 3.1, "centre_eV": -3.91, "lower_mark_eV": -8.1, "upper_mark_eV": -0.8}}, "shares_within_0.3_eV_of_the_valence_band_top_percent": {"C 2p": 41, "O 2p": 36, "N 2p": 14, "S 3p": 4, "H 1s": 1, "the rest": 5}, "shares_within_0.3_eV_of_the_conduction_band_bottom_percent": {"C 2p": 52, "O 2p": 25, "S 3p": 13, "N 2p": 8, "the rest": 2}, "shares_of_the_highest_filled_state_percent": {"C 2p": 69, "N 2p": 23, "S 3p": 6, "the rest": 1}, "shares_of_the_lowest_empty_state_percent": {"C 2p": 54, "O 2p": 25, "S 3p": 12, "N 2p": 6, "the rest": 2}}, "structure": {"cell": {"a": 3.691, "b": 9.544, "c": 16.48, "beta": 100.08}, "sites": [["C", "4e", 0.0429, 0.1377, 0.4652], ["C", "4e", 0.0769, 0.229, 0.9286], ["C", "4e", 0.102, 0.7039, 0.6552], ["C", "4e", 0.1601, 0.5361, 0.0837], ["C", "4e", 0.2119, 0.107, 0.5511], ["C", "4e", 0.3073, 0.6906, 0.2022], ["C", "4e", 0.3307, 0.5627, 0.166], ["H", "4e", 0.4406, 0.7122, 0.2651], ["H", "4e", 0.4878, 0.0209, 0.6998], ["O", "4e", 0.393, 0.1942, 0.5952], ["N", "4e", 0.0494, 0.5729, 0.681], ["N", "4e", 0.263, 0.1164, 0.9628], ["S", "4e", 0.2027, 0.5066, 0.3946]], "relaxed_in": "r²SCAN+rVV10", "starting_structure": "a measured one from the Crystallography Open Database"}, "ground_state": {"method": "r²SCAN+rVV10", "program": "our DFT code", "energy_above_hull_meV_per_atom": 292, "magnetic_order": "none"}, "notes_on_the_results": {"notes": ["The remaining notes are on the crystal's structure and ground state.", "In our tests on crystals of molecules, so narrow a gap in r²SCAN+rVV10 was typically 25 to 40% narrower than HSE06's, which may itself be too narrow."]}, "run_times": {"this_property": ["Our DFT code, r²SCAN+rVV10 single point with density of states (52 atoms, 63 k-points, 360-point k-mesh for the density of states): 1.7 min on 16 vCPUs (AMD EPYC)."]}}